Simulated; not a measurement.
{"formula": "La8Ru2Ir3", "space_group": "C2/m", "property": "electric field gradients and quadrupole couplings", "method": {"name": "r²SCAN", "program": "dft", "known_error": "These runs use's own PAW data, which differ from the ground state's."}, "notes": ["The gradients are for atoms at rest. Vzz is the tensor's principal value of largest size. A coupling is the size of eQVzz/h, for the isotope's tabulated quadrupole moment Q (Stone, IAEA, INDC(NDS)-0833, 2021). A site's number counts its element's sites in the structure's order.", "Spin–orbit coupling is left out, which can move the gradients at and beside Ir. In our tests it moved some heavy elements' by next to nothing, and Bi's in Bi₂Se₃ by over half.", "At La1, La2, La3 and Ru, a coarser mesh of k-points may change the gradient by up to a quarter, or by 0.04 × 10²¹ V/m² where it is small."], "caution": "Some of these results are doubtful; see the notes after them.", "structure": {"cell": {"a": 14.539, "b": 8.361, "c": 7.088, "beta": 111.4}, "sites": [["La", "4i", 0.1193, 0, 0.7472], ["La", "4i", 0.3716, 0, 0.2896], ["La", "8j", 0.1259, 0.2444, 0.2651], ["Ru", "4i", 0.263, 0, 0.5771], ["Ir", "2a", 0, 0, 0], ["Ir", "4h", 0, 0.2569, 0.5]], "relaxed_in": "r²SCAN", "starting_structure": "a calculated one from the Alexandria database"}, "values": {"sites": {"La1": {"Vzz_1e21_V_per_m2": -2.4, "asymmetry": 0.59, "isotope": "139La", "quadrupole_coupling_size_MHz": 11.9, "highest_NQR_line_MHz": 2.47}, "La2": {"Vzz_1e21_V_per_m2": 2.81, "asymmetry": 0.95, "isotope": "139La", "quadrupole_coupling_size_MHz": 14.0, "highest_NQR_line_MHz": 2.71}, "La3": {"Vzz_1e21_V_per_m2": 5.75, "asymmetry": 0.53, "isotope": "139La", "quadrupole_coupling_size_MHz": 28.7, "highest_NQR_line_MHz": 5.97}, "Ru": {"Vzz_1e21_V_per_m2": -5.51, "asymmetry": 0.02, "isotope": "101Ru", "quadrupole_coupling_size_MHz": 61.3, "highest_NQR_line_MHz": 18.4}, "Ir1": {"Vzz_1e21_V_per_m2": 2.89, "asymmetry": 0.0, "Vzz_axis": "towards a neighbouring La", "isotope": "191Ir", "quadrupole_coupling_size_MHz": 57.1, "highest_NQR_line_MHz": 28.5}, "Ir2": {"Vzz_1e21_V_per_m2": -9.22, "asymmetry": 0.1, "Vzz_axis": "at 69° to its shortest bond (to La)", "isotope": "191Ir", "quadrupole_coupling_size_MHz": 182, "highest_NQR_line_MHz": 91.1}}}, "ground_state": {"method": "r²SCAN", "program": "dft", "energy_above_hull_meV_per_atom": 47, "magnetic_order": "none"}, "notes_on_the_results": {"notes": ["By Löwdin's projections in the DFT code, Ir1's d orbitals hold 8.15 electrons, and dxy + dx²−y² − (dxz + dyz)/2 − dz² is 0.00, with z along the axis of Vzz; Ir2's d orbitals hold 8.16 electrons, and dxy + dx²−y² − (dxz + dyz)/2 − dz² is −0.04, with z along the axis of Vzz. These counts move charge from anions to cations, so they compare only between sites with like neighbours, and to about 0.03 electron. A positive imbalance makes Vzz more positive, but uneven p orbitals, which aren't counted, often outweigh it.", "The gradient at Ir1 and Ir2 is less sure than the known error says.", "Where the asymmetry is near 1, Vzz's sign and axis say little."]}, "run_times": {"this_property": ["r²SCAN single point with electric field gradients (13 atoms, 512 k-points): 2.7 min on 16 vCPUs (Intel Xeon).", "r²SCAN single point with electric field gradients on a coarser k-mesh as a check (13 atoms, 216 k-points): 2.1 min on 4 vCPUs (Intel Xeon).", "r²SCAN single point (13 atoms, 216 k-points): 28 s on 16 vCPUs (AMD EPYC).", "Together these used 59 vCPU-minutes."]}}